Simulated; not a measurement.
{"formula": "InGaAs2", "space_group": "R3m", "property": "Seebeck coefficient against doping and temperature", "of": {"carriers": "holes"}, "method": {"name": "Boltzmann equation at a constant relaxation time, on r²SCAN's bands with spin–orbit coupling and without rVV10", "program": "The DFT code and BoltzTraP2 26.3.1", "known_error": "In our tests on six undoped semimetals at 300 K, it had the wrong sign in four, and missed the measured coefficients by 9 to 177 μV/K. In later tests with the DFT code on ScAs and WSi₂, whose bands overlap by over 1 eV, it had the right signs, and missed their small coefficients by up to 7 μV/K. In our tests on 18 doped crystals with gaps under 1 eV in r²SCAN, it missed 76 measured coefficients by 24 μV/K in the median, and nine in ten by under 100."}, "notes": ["BoltzTraP2 interpolated the bands from 193 k-points that symmetry leaves distinct, and misses further points near the edges by about 3 meV.", "The undoped values hang on the gap, and the coefficient above all on the assumption that electrons and holes have the same relaxation time.", "Each mass is that of one parabolic band with as many holes and the same conductivity or Seebeck coefficient. Those are of the holes alone, and count the undoped crystal's own among them.", "The values without an axis are for grains of all orientations side by side.", "While one sign of carrier conducts, the coefficient depends on how the relaxation time changes with energy, and not on its length. The second set of values has scattering in proportion to the density of states, which in doped crystals missed measurements by more, nearly always falling short, and sometimes had the wrong sign.", "Doping only moves the Fermi level in the static crystal's bands, which is crude at 10²¹ per cm³. Phonon drag and polarons are left out, and whether the crystal can be so doped or so heated isn't calculated."], "caution": "Some of these results are doubtful; see the notes after them.", "values": {"net_doping_per_cm3": [1e+18, 1e+19, 1e+20, 1e+21], "seebeck_coefficient_microvolt_per_K": {"300 K": [253, 193, 98, 38], "600 K": [-48, 243, 174, 71], "900 K": [-62, 102, 226, 101]}, "seebeck_coefficient_with_scattering_by_density_of_states_microvolt_per_K": {"300 K": [-209, 24, 42, 16], "600 K": [-101, -171, 12, 30], "900 K": [-66, -107, -104, 41]}, "seebeck_coefficient_by_axis_microvolt_per_K": {"a": {"300 K": [260, 189, 96, 36], "600 K": [-39, 245, 170, 68], "900 K": [-62, 106, 221, 96]}, "c": {"300 K": [208, 223, 109, 45], "600 K": [-80, 236, 193, 83], "900 K": [-62, 90, 248, 114]}}, "conductivity_over_relaxation_time_1e18_per_ohm_m_s": {"300 K": [0.11, 0.78, 5.6, 47], "600 K": [0.52, 0.73, 5.5, 46], "900 K": [1.4, 1.2, 5.3, 45]}, "conductivity_over_relaxation_time_by_axis_1e18_per_ohm_m_s": {"a": {"300 K": [0.15, 1.0, 7.0, 54], "600 K": [0.61, 0.91, 6.8, 53], "900 K": [1.6, 1.5, 6.4, 52]}, "c": {"300 K": [0.044, 0.31, 2.8, 32], "600 K": [0.33, 0.37, 2.9, 32], "900 K": [0.87, 0.73, 3.0, 32]}}, "undoped_seebeck_coefficient_microvolt_per_K": {"300 K": -136, "600 K": -94, "900 K": -76}, "undoped_seebeck_coefficient_with_scattering_by_density_of_states_microvolt_per_K": {"300 K": -152, "600 K": -81, "900 K": -61}, "undoped_seebeck_coefficient_by_axis_microvolt_per_K": {"a": {"300 K": -125, "600 K": -89, "900 K": -77}, "c": {"300 K": -173, "600 K": -112, "900 K": -74}}, "undoped_conductivity_over_relaxation_time_1e18_per_ohm_m_s": {"300 K": 0.11, "600 K": 0.62, "900 K": 1.5}, "undoped_conductivity_over_relaxation_time_by_axis_1e18_per_ohm_m_s": {"a": {"300 K": 0.13, "600 K": 0.72, "900 K": 1.7}, "c": {"300 K": 0.072, "600 K": 0.41, "900 K": 0.92}}, "undoped_carriers_of_each_sign_per_cm3": {"300 K": 1.2e+17, "600 K": 1.1e+18, "900 K": 3.7e+18}, "fermi_level_below_the_valence_band_top_eV": {"300 K": [-0.03, 0.03, 0.14, 0.41], "600 K": [-0.13, -0.03, 0.12, 0.4], "900 K": [-0.2, -0.12, 0.07, 0.38]}, "conductivity_mass_in_electron_masses": {"300 K": [0.3, 0.36, 0.5, 0.6], "600 K": [0.44, 0.46, 0.52, 0.61], "900 K": [0.51, 0.51, 0.54, 0.62]}, "seebeck_mass_in_electron_masses": {"300 K": [0.34, 0.43, 0.76, 1.3], "600 K": [0.62, 0.65, 0.83, 1.2], "900 K": [0.82, 0.83, 0.92, 1.2]}, "highest_power_factor_over_relaxation_time_1e10_W_per_m_K2_s": {"300 K": 6.8, "600 K": 24, "900 K": 46}, "doping_at_that_power_factor_per_cm3": {"300 K": 1e+21, "600 K": 9e+20, "900 K": 9e+20}, "seebeck_coefficient_at_that_power_factor_microvolt_per_K": {"300 K": 38, "600 K": 77, "900 K": 106}, "with_a_coefficient_of_at_least_100_microvolt_per_K": {"highest_power_factor_over_relaxation_time_1e10_W_per_m_K2_s": {"300 K": 5.3, "600 K": 22}, "doping_at_that_power_factor_per_cm3": {"300 K": 9e+19, "600 K": 4e+20}, "seebeck_coefficient_at_that_power_factor_microvolt_per_K": {"300 K": 101, "600 K": 100}}, "gap_of_these_bands_eV": 0.08}, "structure": {"cell": {"a": 4.147, "c": 20.384}, "sites": [["In", "3a", 0, 0, 0], ["Ga", "3a", 0, 0, 0.4995], ["As", "3a", 0, 0, 0.1291], ["As", "3a", 0, 0, 0.619]], "relaxed_in": "r²SCAN+rVV10", "starting_structure": "a calculated one from the Alexandria database"}, "ground_state": {"method": "r²SCAN+rVV10", "program": "dft", "energy_above_hull_meV_per_atom": 34, "magnetic_order": "none"}, "notes_on_the_results": {"notes": ["The undoped crystal's own electrons and holes change the coefficient by 10 μV/K or more up to 10¹⁸ per cm³ at 300 K, up to 10¹⁹ at 600 K and up to 10¹⁹ at 900 K, and the second set's often at heavier doping and lower temperature too. Those values, of which some even have their sign reversed, hang on the gap, and on giving electrons and holes the same relaxation time. r²SCAN usually makes a gap too narrow. HSE06 gives these bands a gap of 0.38 eV.", "The bands have a gap of 0.08 eV, against a gap of 0.18 eV without spin–orbit coupling. A narrow gap or an overlap can change much with the method, and these results with it.", "Within 0.3 eV of their top, the valence bands have maxima at Γ (one valley) and at Γ (one valley, 0.13 eV lower).", "The highest power factor is sought among the dopings of 10¹⁷ to 10²¹ per cm³ that give the coefficient the carriers' own sign, and leave the Fermi level within 0.5 eV of the gap. At 300 K it is still rising at one of those limits. At 300 and 600 K its coefficient is under 100 μV/K in size, so the carriers' own conduction of heat would leave a poor thermoelectric.", "The remaining notes are on the crystal's structure and ground state.", "Another structure of this formula, one from Alexandria in space group I-42d, lies 25 meV per atom below the crystal.", "In r²SCAN+rVV10, a gap as narrow as this crystal's is often half the real one, or less."]}, "run_times": {"this_property": ["r²SCAN single point, 2 runs (4 atoms): 4 s (108 k-points) and 6 s (392 k-points) on 4 vCPUs (AMD EPYC).", "r²SCAN single point with band energies, 4 runs (4 atoms, 256 k-points): from 5 s (bands at 12 k-points) to 13 s (bands at 150 k-points) on 4 vCPUs (AMD EPYC), summing to 31 s.", "r²SCAN+SOC single point with band energies, 2 runs (4 atoms, 196 k-points): 17 s (bands at 20 k-points) and 22 s (bands at 48 k-points) on 4 vCPUs (AMD EPYC).", "r²SCAN+SOC single point with band energies, 2 runs (4 atoms, 196 k-points): 7 s (bands at 68 k-points) and 11 s (bands at 85 k-points) on 16 vCPUs (AMD EPYC).", "BoltzTraP2, band interpolation and Boltzmann transport (4 atoms, 8 bands, 193 irreducible k-points): 14 s on 4 vCPUs (AMD EPYC).", "BoltzTraP2, band interpolation and search for valleys (4 atoms, 8 bands, 193 irreducible k-points): 14 s on 4 vCPUs (AMD EPYC).", "Together these used 12 vCPU-minutes."]}}